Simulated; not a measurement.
{"formula": "La2Ni4ZnSb3", "space_group": "P-4m2", "property": "relaxed structure and formation energy", "method": {"name": "r²SCAN", "program": "dft", "known_error": "On compounds other than oxides and halides in our tests, it missed measured formation enthalpies by 0.06 eV per atom and volumes by 1.6% on average. Its competing phases and elements may have used any of our builds. Put on one zero, their energies agreed within 0.13 meV per atom in nine of ten, but about one magnetic run in fifty ended in another state."}, "notes": ["A learned potential took the relaxation's first steps, and DFT finished it. No distortion of lower symmetry was looked for, except any that an order of spins or orbitals brings, so the crystal may be unstable against one.", "The values with spin–orbit coupling rest on a further run, with no atom moved. All the others leave it out.", "The hull is built from a list of measured and predicted phases of these elements, in the same method. Most of those were relaxed by a learned potential and then loosely by DFT, which in a few left the potential's cell as it was.", "In our tests the cohesive energies of 22 transition metals missed by 0.4 eV per atom on average, and a compound carries its elements' errors in proportion.", "The states at the Fermi level are averaged over about 0.1 eV.", "A label such as Ni1 counts that element's sites, in the structure's order.", "Our list of phases has no other structure of this formula, so none was compared."], "values": {"formation_energy_eV_per_atom": -0.71, "energy_above_hull_meV_per_atom": 18, "cohesive_energy_eV_per_atom": 4.27, "band_gap_eV": 0.0, "states_at_fermi_level_per_eV_per_atom": 0.51, "unenhanced_sommerfeld_coefficient_mJ_per_K2_per_mol_of_atoms": 1.2, "density_g_per_cm3": 8.1, "volume_Å3_per_atom": 19.33, "magnetic_order": "none", "formation_energy_with_spin_orbit_eV_per_atom": -0.708, "band_gap_with_spin_orbit_eV": 0.0, "states_at_fermi_level_with_spin_orbit_per_eV_per_atom": 0.51, "dimensions_of_bonding": 3, "is_polar": false, "nearest_neighbours_Å": {"Ni–Sb": 2.5, "Ni–Zn": 2.5, "La–Ni": 3.3}, "neighbours": {"La": "8 Ni (4 at 3.30 and 4 at 3.38 Å), 6 Sb (4 at 3.31 and 2 at 3.37 Å) and 2 Zn at 3.37 Å [1 more Sb at 3.78 Å]", "Ni1 and Ni2": "4 Sb at 2.55 Å, 4 Ni at 3.10 Å and 4 La at 3.30 Å", "Ni3": "2 Zn at 2.50 Å, 3 Sb (2 at 2.50 and 1 at 2.52 Å) and 4 La at 3.38 Å", "Zn": "4 Ni at 2.50 Å, 4 Sb at 3.10 Å and 4 La at 3.37 Å", "Sb1": "4 Ni at 2.50 Å, 4 Zn at 3.10 Å and 4 La at 3.37 Å", "Sb2": "5 Ni (1 at 2.52 and 4 at 2.55 Å) and 4 La at 3.31 Å [1 more La at 3.78 Å]"}, "lowest_mixture_of_other_formulas": [{"formula": "LaNi2Sb2", "space_group": "P4/nmm", "share_of_atoms": 0.5, "formation_energy_eV_per_atom": -0.742, "structure_is_by_analogy": true}, {"formula": "LaSb", "space_group": "Fm-3m", "share_of_atoms": 0.2, "formation_energy_eV_per_atom": -1.534, "structure_is_from": "the Materials Project"}, {"formula": "NiZn", "space_group": "P4/mmm", "share_of_atoms": 0.2, "formation_energy_eV_per_atom": -0.254, "structure_is_from": "the Materials Project"}, {"formula": "Ni", "share_of_atoms": 0.1}], "energy_above_that_mixture_meV_per_atom": 18}, "structure": {"cell": {"a": 4.38, "c": 10.076}, "sites": [["La", "2g", 0, 0.5, 0.2453], ["Ni", "1a", 0, 0, 0], ["Ni", "1b", 0.5, 0.5, 0], ["Ni", "2g", 0, 0.5, 0.6203], ["Zn", "1c", 0.5, 0.5, 0.5], ["Sb", "1d", 0, 0, 0.5], ["Sb", "2g", 0, 0.5, 0.87]], "relaxed_in": "r²SCAN", "before_relaxation": {"source": "a calculated one from the Alexandria database", "space_group": "P-4m2", "cell": {"a": 4.414, "c": 10.087}, "sites": [["La", "2g", 0, 0.5, 0.2438], ["Ni", "1a", 0, 0, 0], ["Ni", "1b", 0.5, 0.5, 0], ["Ni", "2g", 0, 0.5, 0.6197], ["Zn", "1c", 0.5, 0.5, 0.5], ["Sb", "1d", 0, 0, 0.5], ["Sb", "2g", 0, 0.5, 0.8694]]}}, "notes_on_the_results": {"notes": ["The formation energy is relative to double hcp La, ferromagnetic fcc Ni, hcp Zn and rhombohedral Sb.", "The relaxed crystal is itself among the listed phases, one from Alexandria.", "No lower state came from starting with parallel or opposed spins."]}, "run_times": {"relaxation_and_ground_state": ["The learned potential PET-OMat, first guess at the structure, which DFT may not use (10 atoms): 10 s on 4 vCPUs (AMD EPYC).", "r²SCAN single point, 12 runs (10 atoms): from 14 s (192 k-points, light settings) to 45 s (192 k-points, spin-polarised, light settings) on 4 vCPUs (AMD EPYC), summing to 5.3 min.", "r²SCAN single point, 2 runs (20 atoms, spin-polarised, light settings): 18 s (98 k-points) and 31 s (128 k-points) on 16 vCPUs (AMD EPYC).", "r²SCAN relaxation (10 atoms, 196 k-points, 5 steps): 32 s on 4 vCPUs (AMD EPYC).", "r²SCAN relaxation (10 atoms, 486 k-points, 4 steps): 17 s on 16 vCPUs (AMD EPYC).", "r²SCAN single point with band energies (10 atoms, 256 k-points, bands at 126 k-points): 22 s on 16 vCPUs (AMD EPYC).", "r²SCAN single point with density of states (10 atoms, 147 k-points, 1,176-point k-mesh for the density of states): 18 s on 16 vCPUs (AMD EPYC).", "r²SCAN+SOC single point with density of states (10 atoms, 147 k-points, 1,176-point k-mesh for the density of states): 44 s on 16 vCPUs (AMD EPYC).", "Together these used 64 vCPU-minutes."]}}